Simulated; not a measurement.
{"formula": "Mg2Ir3Sb", "space_group": "P-3m1", "property": "vacancy", "of": {"defect": "Ir vacancy", "site": ["Ir", "2d", "1/3", "2/3", 0.6579], "charge": 0}, "method": {"name": "r²SCAN supercell, relaxed in a fixed cell", "program": "dft", "known_error": "In 25 pure metals the vacancy's energy was 0.3 eV from the measured one on average and up to 1.1 eV off; no alloy or metallic compound was checked, and of magnetic compounds only two oxides, whose O vacancies were 0.3 and 0.9 eV too high."}, "notes": ["It is in a supercell of 54 atoms that repeats every 9.4 Å.", "An element's sites are numbered in the order in which the structure lists them.", "The values leave out spin–orbit coupling."], "values": {"formation_energy_with_its_atom_put_in_its_element_eV": -0.32, "the_same_with_no_atom_moved_eV": 0.14, "element_as": "fcc Ir (space group Fm-3m)", "change_of_net_moment_muB": 0.0}, "structure": {"cell": {"a": 4.436, "c": 5.412}, "sites": [["Mg", "2d", "1/3", "2/3", 0.1504], ["Ir", "1a", 0, 0, 0], ["Ir", "2d", "1/3", "2/3", 0.6579], ["Sb", "1b", 0, 0, 0.5]], "relaxed_in": "r²SCAN", "starting_structure": "a calculated one from the Open Quantum Materials Database"}, "ground_state": {"method": "r²SCAN", "program": "dft", "energy_above_hull_meV_per_atom": 50, "magnetic_order": "none"}, "notes_on_the_results": {"notes": ["Of the sites that DFT relaxed, the cheapest is Ir2. Since its energy is below zero, the perfect crystal would give up some Ir to the element.", "Relaxing moves the nearest atoms: 5 Mg by 0.07 Å inwards on average; 3 Sb by 0.15 Å inwards; 6 Ir by 0.02 Å outwards on average.", "A learned potential (PET-OMat) gave DFT its first guesses, and found no other low minimum by pushing the atoms around this vacancy. Also relaxed: Ir1, 0.12 eV higher (its largest move is Sb's 0.16 Å)."]}, "run_times": {"this_property": ["The learned potential PET-OMat, relaxations of a supercell with a vacancy (53 atoms, 2 defect positions): 29 s on 16 vCPUs (AMD EPYC).", "r²SCAN relaxation in a fixed cell, 3 runs (3×3×3 k-mesh): from 18 s (53 atoms, 5 steps) to 77 s (54 atoms, 4 steps) on 16 vCPUs, summing to 2.5 min.", "r²SCAN single point, 8 runs (53 atoms): from 8 s (3×3×3 k-mesh) to 64 s (196 k-points) on 16 vCPUs, summing to 5.1 min.", "r²SCAN single point, 2 runs (6 atoms): 9 s (243 k-points) and 18 s (1,764 k-points) on 4 vCPUs (Intel Xeon).", "Together these used 2.2 vCPU-hours.", "Its runs, timed or not, include those on the perfect crystal, but not any shared ones behind its element's energy."]}}